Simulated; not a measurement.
{"formula": "La4W3N10", "space_group": "I4/mmm", "property": "optical response and colour of a metal", "method": {"name": "r²SCAN", "program": "dft", "known_error": "In our tests on 21 metals, its reflectance near 633 nm missed the measured one by 4 percentage points in the median, but by 19 to 28 in copper, TiN and AuAl₂, and in an earlier test by 38 in VN."}, "notes": ["The spectrum is that of independent particles, without local fields or spin–orbit coupling. The free electrons' damping isn't calculated, but taken as 0.1 eV. The transitions between bands are smeared by 0.1 eV, and their lifetimes, which would smooth peaks and dips, are left out.", "A reflectance is a flat surface's at normal incidence, and the colour is that of its mirror reflection in daylight. They and ε are means over polarisations. The film is free-standing and has that mean ε, and the sunlight is AM1.5G. The sphere is far smaller than the wavelength, and a value for a range is a mean over photon energy. The dip is the lowest clear local minimum from 390 to 750 nm, and its place is only rough.", "r²SCAN misplaces the f levels of La, so the transitions from or to them are unreliable.", "The lowest plasmon is taken as the first energy at which ε₁ rises through zero with an ε₂ under 2, or under 5 if that zero is sharp. The strongest peak of energy loss can lie far higher. Over 8 eV ε₁ often grazes zero, so the plasmon can be many eV wide, and another zero could have counted. Its energy hasn't been tested against measurement."], "caution": "The crystal's structure or ground state is in some doubt; see the notes after the results.", "structure": {"cell": {"a": 3.993, "c": 28.668}, "sites": [["La", "4e", 0, 0, 0.298], ["La", "4e", 0, 0, 0.4317], ["W", "2a", 0, 0, 0], ["W", "4e", 0, 0, 0.1414], ["N", "4c", 0, 0.5, 0], ["N", "4e", 0, 0, 0.0696], ["N", "4e", 0, 0, 0.2112], ["N", "8g", 0, 0.5, 0.1395]], "relaxed_in": "r²SCAN", "starting_structure": "a calculated one from the Alexandria database"}, "values": {"unscreened_plasma_energy_of_free_electrons_eV": 1.57, "least_unscreened_plasma_energy_over_polarisations_eV": 0.46, "polarisation_of_plasmon_and_onset": "across c", "lowest_plasmon_eV": 13.08, "interband_onset_eV": null, "reflectance_percent": {"450 nm": 38, "550 nm": 37, "633 nm": 35, "650 nm": 34}, "permittivity_at_633_nm": {"ε1": 11, "ε2": 7.8}, "dip_in_reflectance": {"wavelength_nm": 740, "reflectance_percent": 33}, "interband_ε2": {"0.5 eV": 7.3, "0.75 eV": 9.8, "1 eV": 9.2, "1.25 eV": 11, "1.5 eV": 11, "2 eV": 7.9, "3 eV": 13, "5 eV": 6.6}, "colour_CIELAB": {"L*": 67, "a*": -1, "b*": -2, "C*": 2}, "sunlight_absorbed_by_an_opaque_piece_percent": 62, "daylight_through_a_10_nm_film_percent": 40, "width_of_hyperbolic_range_eV": 0.0, "absorption_of_a_small_sphere_in_water_um2_per_um3": {"400 to 700 nm": 8.6, "700 to 1350 nm": 4.8}, "mean_interband_ε2_from_800_to_2500_nm": 10}, "ground_state": {"method": "r²SCAN", "program": "dft", "energy_above_hull_meV_per_atom": 63, "magnetic_order": "none"}, "notes_on_the_results": {"notes": ["The free electrons' plasma energy is 1.57 eV (1.9 across c and 0.5 along c). The plasmon is given for light polarised across c, where the crystal conducts best. That polarisation's ε₁ first rises through zero at 0.44 eV, but with an ε₂ of 12 that is too damped to count as a plasmon. The lowest zero that is sharp, or has little loss, is the plasmon at 13.08 eV.", "Up to 8 eV, the mean ε₂ of the transitions between bands has local peaks of 12 at 1.4 eV and 14 at 3.2 eV. For light polarised across c, the ε₂ of the transitions between bands is already over 1 at 0.3 eV, the lowest energy that is looked at, so no onset is given. A clear window, in which it stays under 1 just above the plasmon, is looked for only where the plasmon lies under 5 eV.", "The absorption of a small sphere of it in water has no strong, clear peak between 0.5 and 5 eV, but rises to 57 μm² per μm³ by 5 eV. The sphere's plasmon needs ε₁ near −3.5 and a small ε₂.", "From 0.3 eV, the lowest energy that is looked at, to 0.43 eV, ε₁ is negative for one polarisation and positive for another. But to count as hyperbolic it has to be larger in size than ε₂ in both, and no such range is 0.05 eV wide. Within that stretch it comes nearest at 0.30 eV, where ε is −21 + 25i across c and 18 + 2.4i along c.", "The remaining notes are on the crystal's structure and ground state.", "The ground state's bands, in r²SCAN, touch or overlap only slightly, and that functional can close a real gap."]}, "run_times": {"this_property": ["r²SCAN single point with independent-particle optics (17 atoms, 256 k-points, 128-point k-mesh for the optics, 206 bands, k·p interpolation between the k-points): 2.0 min on 4 vCPUs (AMD EPYC)."]}}